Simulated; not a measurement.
{"formula": "Cu3Ti2Ta2O12", "space_group": "C2/m", "property": "band gap and magnetic moments under pressure", "method": {"name": "r²SCAN, from cells of slightly less and more volume with the shape and atoms relaxed, at 0 K", "program": "dft", "known_error": "In our tests of r²SCAN on nine mostly stiff crystals without moments, the gap's dE/d ln V was on average 1.0 eV from the measured one and its dE/dP 7 meV per GPa, though a soft crystal's error per GPa can be many times that, and those tests say nothing of a magnet's slopes."}, "notes": ["The slopes leave out spin–orbit coupling, which can change them.", "The remaining notes are on the crystal's structure and ground state.", "r²SCAN can choose the wrong magnetic order, or give one to a crystal that really has none."], "caution": "Some of these results are doubtful; see the notes after them.", "structure": {"cell": {"a": 10.456, "b": 7.441, "c": 7.433, "beta": 134.67}, "sites": [["Cu", "2a", 0, 0, 0], ["Cu", "2b", 0, 0.5, 0], ["Cu", "2c", 0, 0, 0.5], ["Ti", "4e", 0.25, 0.25, 0], ["Ta", "4f", 0.25, 0.25, 0.5], ["O", "4i", 0.3155, 0, 0.0034], ["O", "4i", 0.3201, 0, 0.6305], ["O", "8j", 0.0004, 0.1886, 0.6826], ["O", "8j", 0.1887, 0.1824, 0.1885]], "relaxed_in": "r²SCAN", "starting_structure": "a calculated one from the Materials Project"}, "values": {"gap_slope_with_pressure_meV_per_GPa": -1.7, "gap_slope_with_log_volume_eV": 0.39, "least_direct_gap_slope_with_log_volume_eV": 0.43, "log_moment_slope_with_log_volume": 0.21, "hydrostatic_bulk_modulus_GPa": 233}, "ground_state": {"method": "r²SCAN", "program": "dft", "energy_above_hull_meV_per_atom": 24, "band_gap_eV": 1.23, "band_gap_with_spin_orbit_eV": 1.22, "magnetic_order": "antiferromagnetic"}, "notes_on_the_results": {"notes": ["With 2% less and more volume (steps of 0.02 in ln V), and the shape and atoms relaxed, in the same magnetic order, the pressure changes by +4.87 and −4.46 GPa, which is a bulk modulus of 233 GPa. Each 1% of volume changes a by 0.36%, b by 0.33% and c by 0.33%, and the angles too.", "The r²SCAN gap changes by −9 meV when squeezed and by +7 meV when stretched, so dE/d ln V is 0.39 eV and dE/dP is −1.7 meV per GPa.", "The least direct gap changes by −10 meV when squeezed and by +7 meV when stretched, so its dE/d ln V is 0.43 eV and its dE/dP is −1.8 meV per GPa.", "The integral of the spin density's size, which is 0.16 μB per atom, changes by −0.43% when squeezed and by +0.41% when stretched, so d ln m/d ln V is 0.21.", "A slope of under 1 eV in the volume is within the method's error, so even its sign is unsure.", "The remaining notes are on the crystal's structure and ground state.", "Without a U, the gap in r²SCAN of a compound with moments on an open d shell can be several times too narrow."]}, "run_times": {"this_property": ["r²SCAN relaxation in a fixed cell, 7 runs (38 atoms, 96 k-points, spin-polarised): from 58 s (3 steps) to 3.0 min (4 steps) on 16 vCPUs, summing to 13 min.", "r²SCAN single point with band energies, 3 runs (38 atoms, 96 k-points, bands at 35 k-points, spin-polarised): 64 to 77 s each on 16 vCPUs (Intel Xeon), summing to 3.5 min.", "Together these used 4.5 vCPU-hours."]}}